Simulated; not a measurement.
{"formula": "SnTaS2", "space_group": "P6_3/mmc", "property": "phonon-limited electrical resistivity", "method": {"name": "Harmonic phonons and their coupling to the electrons by linear response in PBEsol, with spin–orbit coupling, and then the Boltzmann equation, whose result our own script scales to the converged plasma energy", "program": "dft", "known_error": "In our tests on 16 heavy metals it gave 0.6 to 1.3 times the measured resistivities, and typically 0.85 times."}, "notes": ["The mesh of phonons stands for a supercell 13 Å wide. The electrons' smearing of 0.4 eV, with which the phonons were calculated, can hide a weak charge-density wave. For the sums over the Fermi surface, the phonons and their coupling were interpolated onto a much denser mesh.", "The resistivity that is given without an axis is the inverse of the conductivity's mean over directions, the mean free path is a mean too, and the plasma energy a root mean square.", "The wire is a square one along the best of three directions at right angles, whose walls scatter every electron diffusely. Wires in other directions may differ: in our two tests on cubic metals, they gave up to 7% more in NiAl, and about twice as much in ReO₃.", "In our tests on 19 superconductors, which were without spin–orbit coupling, λ in PBEsol missed the value inferred from experiment by a factor of 1.4 on average.", "It's in PBEsol since we don't run r²SCAN's linear response with spin–orbit coupling."], "caution": "Some of these results are doubtful; see the notes after them.", "structure": {"cell": {"a": 3.328, "c": 17.516}, "sites": [["Sn", "2a", 0, 0, 0], ["Ta", "2c", "1/3", "2/3", 0.25], ["S", "4e", 0, 0, 0.1615]], "relaxed_in": "r²SCAN", "starting_structure": "a measured one from the Crystallography Open Database"}, "values": {"resistivity_300K_microohm_cm": 29, "resistivity_by_axis_300K_microohm_cm": {"a": 22, "c": 70}, "resistivity_rise_300K_percent_per_K": 0.36, "resistivity_77K_microohm_cm": 5.3, "resistivity_of_8nm_wire_along_best_of_three_axes_300K_microohm_cm": 32, "current_weighted_mean_free_path_300K_nm": 9.1, "drude_lifetime_300K_fs": 8.9, "electronic_thermal_conductivity_by_wiedemann_franz_300K_W_per_m_K": 26, "plasma_energy_eV": 4.4, "plasma_energy_by_axis_eV": {"a": 5.1, "c": 2.3}, "root_mean_square_fermi_speed_1e6_m_per_s": 0.67, "states_of_both_spins_at_fermi_level_per_eV_per_atom": 0.33, "electron_phonon_coupling_lambda": 0.51, "transport_electron_phonon_coupling": 0.5, "phonon_energy_below_which_half_of_the_transport_coupling_lies_meV": 12, "phonon_energy_below_which_half_of_the_resistivity_at_77K_lies_meV": 9.4}, "measured": ["Measured: electron–phonon coupling constant 0.57 (polycrystal, by McMillan's formula, McMillan formula from Tc and Debye temperature).", "Measured: electron–phonon coupling constant 0.66 (by McMillan's formula, McMillan formula from Tc and Debye temperature)."], "ground_state": {"method": "r²SCAN", "program": "dft", "energy_above_hull_meV_per_atom": 2, "magnetic_order": "none"}, "notes_on_the_results": {"notes": ["A separate calculation in r²SCAN, without spin–orbit coupling, found an imaginary harmonic phonon, of 2.7i meV. So the crystal may distort, or its softest phonons may depend much on the method or the meshes, and these values may be well off.", "The values aren't for the structure given, but for the one to which it relaxes again in PBEsol without spin–orbit coupling, where its volume is 2.8% smaller.", "The density of states is averaged over much less than 0.1 eV, and a mean over that range differs from it.", "In μΩ cm, the resistivity is 1207 times the transport coupling, λ_tr, over the square of the plasma energy in eV, times 0.96 for how fully 300 K excites the phonons, and times 0.94 for the rest: the current favours the states that scatter least, and the bands change within kT of the Fermi level. The rise with temperature and the value at 77 K are by Ziman's formula, which at 77 K lay 10 to 80% above the full Boltzmann equation in our tests.", "The mean free path isn't scaled to the converged plasma energy, and its convergence with the mesh for the Fermi surface wasn't checked. With an eighth of the points on the mesh for the Fermi surface, the resistivity comes out 1% higher, and the wire's differs by 1%. The full mesh's density of states is within 3% of the converged one. The phonons' own mesh wasn't refined. At q = (0, 0, 0.5) and q = (0.5, 0, 0.5) in the reciprocal axes of the cell that is given, where a distortion would double the primitive cell, the phonons are merely interpolated, so an instability there could be missed.", "The remaining notes are on the crystal's structure and ground state.", "Spin–orbit coupling takes the ground state's density of states at the Fermi level from 0.25 to 0.31 per eV per atom."]}, "run_times": {"this_property": ["PBEsol single point, 2 runs (8 atoms): 7 s (98 k-points) and 13 s (675 k-points) on 4 vCPUs (Intel Xeon).", "PBEsol relaxation (8 atoms, 363 k-points, 5 steps): 14 s on 4 vCPUs (Intel Xeon).", "PBEsol+SOC DFPT electron–phonon coupling with its ground state, Boltzmann resistivity and Eliashberg equations (8 atoms, 432 k-points, 16-point q-mesh, 8,192-point fine k- and q-mesh): 45 min on 60 vCPUs (Intel Xeon).", "Together these used 45 vCPU-hours."]}}